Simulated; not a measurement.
{"formula": "MgCd7O8", "space_group": "P3m1", "property": "lattice thermal conductivity", "of": {"temperature_K": 300}, "method": {"name": "the phonons' Boltzmann equation with three-phonon, four-phonon and isotope scattering, and wave-like tunnelling between branches, on forces from r²SCAN", "program": "The DFT code, phono3py 4.13 and FourPhonon 1.3, with our own scripts for the force constants", "known_error": "In our test of r²SCAN near 300 K on 44 crystals that are bonded in three dimensions, it lay typically 13% above single crystals' measured values and 50% above polycrystals', and one in ten was off by a factor of 2."}, "notes": ["Mg and Cd are ordered here on sites with like surroundings, over which a real sample may mix them at random. The conductivity is the ordered model's. Scattering by disorder is left out, so the disordered alloy's may be several times lower, above all where it mixes unlike masses.", "The conductivity is a mean over directions, for the perfect lattice as it is at 0 K, whether or not that survives to this temperature.", "The force constants were fitted to the forces in 86 randomly displaced supercells, with Born charges found by perturbation theory with r²SCAN.", "The strongest bonds set the cubic forces' share, which says little of a loosely held atom.", "The carriers' medians are weighted by the heat that each mode carries, and that of the free path needn't be the product of the other two. These medians follow whichever modes still carry the heat, so more scattering can raise them.", "Branches are counted from the lowest at each wavevector.", "The phonons' mesh has 441 wavevectors, and a listed mode's share of the heat is that of all its equivalent wavevectors together. The modes nearest Γ also stand for the longer waves that the mesh misses, so their shares, and those of the lowest frequencies, depend on the mesh. The four-phonon rates are sampled at random, so the lifetime and share of a mode that is scattered mostly that way can be far off.", "Tunnelling between branches is in the conductivity, and is left out of the shares of the heat and of the medians.", "This cell is nearly made up of copies of a smaller one, whose branches it folds together, so tunnelling's share isn't settled. In our test, on structures that a learned potential relaxed and with its forces, practically pure MgO, Si and AlN in cells of 16 to 64 atoms got 11 to 25% less conductivity than in their own cells, and up to 22% of it counted as tunnelling, against under 1%.", "An element's sites are numbered in the order in which the structure lists them.", "Wavevectors q are in the reciprocal axes of the conventional cell.", "The remaining notes are on the crystal's structure and ground state.", "The gap of an oxide of Zn, Cd, In or tetravalent Sn in r²SCAN is often half the real one."], "structure": {"cell": {"a": 7.184, "c": 5.597}, "sites": [["Mg", "1a", 0, 0, 0], ["Cd", "1b", "1/3", "2/3", 0.4919], ["Cd", "3d", 0.5026, 0.4974, 0.9916], ["Cd", "3d", 0.8376, 0.1624, 0.498], ["O", "1a", 0, 0, 0.3512], ["O", "1b", "1/3", "2/3", 0.8873], ["O", "3d", 0.5019, 0.4981, 0.3877], ["O", "3d", 0.8464, 0.1536, 0.8947]], "relaxed_in": "r²SCAN", "starting_structure": "a calculated one, made by putting other elements into a structure from the Materials Project or the Crystallography Open Database and relaxing it with the learned potential PET-OMat"}, "values": {"conductivity_W_per_m_K": 6.3, "conductivity_by_axis_W_per_m_K": {"a": 5.6, "b": 5.6, "c": 7.7}, "isotopically_pure_conductivity_W_per_m_K": 6.5, "conductivity_in_100_nm_grains_W_per_m_K": 4.3, "conductivity_by_axis_within_one_100_nm_grain_W_per_m_K": {"a": 3.7, "b": 3.7, "c": 5.5}, "frequency_below_which_heat_is_carried_in_100_nm_grains_cm-1": {"50%": 59, "90%": 105}, "percent_of_heat_by_the_lowest_three_branches_in_100_nm_grains": 41, "lattice_thermal_diffusivity_mm2_per_s": 2.8, "isochoric_heat_capacity_MJ_per_m3_K": 2.22, "heat_carriers": {"median_free_path_nm": 29, "median_speed_km_per_s": 1.7, "median_lifetime_ps": 15, "percent_of_heat_capacity_that_carries_half_the_heat": 2.2}, "frequency_below_which_heat_is_carried_cm-1": {"50%": 46, "90%": 94}, "percent_of_heat_by_frequency_cm-1": {"0 to 20": 12, "20 to 40": 30, "40 to 60": 21, "60 to 80": 19, "80 to 100": 10, "100 to 120": 3, "120 to 140": 2, "over 140": 4}, "percent_of_heat_by_branch": {"1": 17, "2": 20, "3": 19, "4": 4, "5": 4, "6": 4, "7 to 48": 32}, "modes_that_carry_the_most_heat": [{"branch": 3, "at": "q = (1/7, 0, 0)", "equivalent_wavevectors": 6, "frequency_cm-1": 36, "speed_km_per_s": 4.5, "lifetime_ps": 54, "percent_of_heat": 7.7}, {"branch": 3, "at": "q = (0, 0, 1/9)", "equivalent_wavevectors": 2, "frequency_cm-1": 31, "speed_km_per_s": 4.6, "lifetime_ps": 83, "percent_of_heat": 3.7}, {"branch": 2, "at": "q = (1/7, 0, 0)", "equivalent_wavevectors": 6, "frequency_cm-1": 16, "speed_km_per_s": 2.0, "lifetime_ps": 130, "percent_of_heat": 3.7}, {"branch": 3, "at": "q = (1/7, 0, 1/9)", "equivalent_wavevectors": 6, "frequency_cm-1": 46, "speed_km_per_s": 4.3, "lifetime_ps": 25, "percent_of_heat": 2.6}, {"branch": 1, "at": "q = (1/7, 0, 0)", "equivalent_wavevectors": 6, "frequency_cm-1": 13, "speed_km_per_s": 1.6, "lifetime_ps": 93, "percent_of_heat": 1.7}, {"branch": 3, "at": "q = (0, 1/7, 1/9)", "equivalent_wavevectors": 6, "frequency_cm-1": 46, "speed_km_per_s": 4.3, "lifetime_ps": 15, "percent_of_heat": 1.6}, {"branch": 1, "at": "q = (1/7, 0, 1/9)", "equivalent_wavevectors": 6, "frequency_cm-1": 15, "speed_km_per_s": 2.7, "lifetime_ps": 36, "percent_of_heat": 1.6}, {"branch": 1, "at": "q = (0, 1/7, 1/9)", "equivalent_wavevectors": 6, "frequency_cm-1": 14, "speed_km_per_s": 2.7, "lifetime_ps": 32, "percent_of_heat": 1.5}], "heat_capacity_weighted_anharmonic_linewidth_percent_of_frequency": 1.5, "cubic_forces_at_classical_thermal_displacements_percent_of_harmonic": 24, "four_phonon_percent_of_heat_carrying_phonons_scattering": 18, "tunnelling_percent_of_conductivity": null}, "ground_state": {"method": "r²SCAN", "program": "dft", "energy_above_hull_meV_per_atom": 89, "magnetic_order": "none"}, "notes_on_the_results": {"notes": ["The conductivity would be 25% higher without four-phonon scattering, and 3% lower in the relaxation-time approximation.", "Our own correction for the longest sound waves, which phono3py's mesh samples poorly, gives 11% of the conductivity.", "The grains' walls are taken to scatter every phonon. The conductivity in grains includes 0.27 W/(m K) of tunnelling, which was calculated again with the walls' scattering added to the modes' widths. The values by axis within one grain include tunnelling.", "Tunnelling isn't calculated again for the mean values without four-phonon scattering and with one isotope of each element, but is held at 0.27 W/(m K).", "By the fitted force constants, the lowest optical mode at Γ is 44 cm⁻¹, moving the atoms mostly perpendicular to c, with 90% of its kinetic energy on Cd (53% on Cd3 and 37% on Cd2); and the lowest mode of the waves that double the cell, at M, is 35 cm⁻¹, moving the atoms mostly perpendicular to c, with 88% of its kinetic energy on Cd (36% on Cd2 and 29% on Cd3) and 11% on O. Under 40 cm⁻¹ the fit can be off by tens of cm⁻¹, and can hide a weak instability. A mode can be low because its atoms are heavy, so these shares needn't show which atom is held most loosely.", "A separate calculation of its harmonic spectrum, by frozen waves, found no imaginary mode at its own wavevectors."]}, "run_times": {"this_property": ["Drawing of randomly displaced supercells: 2 s on 4 vCPUs (AMD EPYC).", "r²SCAN single point, 90 runs: from 9 s (64 atoms, 6 k-points) to 45 s (80 atoms, 12 k-points) on 16 vCPUs (AMD EPYC), summing to 32 min.", "r²SCAN DFPT permittivity and Born charges with their ground state (16 atoms, 189 k-points, further k-points of its own for the field's response): 2.4 min on 16 vCPUs (AMD EPYC).", "phono3py and FourPhonon, phonon Boltzmann transport with three-phonon scattering and randomly sampled four-phonon processes, after a fit of force constants to given forces (16 atoms, 441 three-phonon q-points): 12 min on 16 vCPUs (AMD EPYC).", "Together these used 12 vCPU-hours."]}}